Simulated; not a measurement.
{"formula": "RhZnAl3", "space_group": "P2_1/c", "property": "Bader charges", "method": {"name": "r²SCAN, with Bader's analysis of the density", "program": "our DFT code", "known_error": "In our tests on over 100 crystals, our DFT code's and VASP's mean charges of an element differed by 0.01 e in the median, and by about 0.3 e at most, in perchlorates, where our DFT code's match a calculation with all the electrons."}, "notes": ["Sites are numbered by element in the order of the structure's list, and are given only where an element's atoms differ by 0.05 e or more.", "A Bader charge is not an oxidation state: in a salt it's usually smaller, and in an alloy it also counts how the atoms share the space.", "Our own script averages the atoms' charges, and gives any maximum of the density on a bond between two like atoms of a non-metal or metalloid to those atoms.", "Electrons between the atoms, as in an electride, count as an atom's unless the density has a maximum there."], "caution": "The crystal's structure or ground state is in some doubt; see the notes after the results.", "structure": {"cell": {"a": 4.951, "b": 6.839, "c": 8.83, "beta": 90.74}, "sites": [["Rh", "4e", 0.2324, 0.1504, 0.1893], ["Zn", "4e", 0.4897, 0.6722, 0.5726], ["Al", "4e", 0.0163, 0.1747, 0.9242], ["Al", "4e", 0.2481, 0.653, 0.8516], ["Al", "4e", 0.2606, 0.5172, 0.1895]], "relaxed_in": "r²SCAN", "starting_structure": "a calculated one from the Alexandria database"}, "values": {"mean_charges_e": {"Rh": -3.17, "Zn": -0.78, "Al": 1.32}, "charges_of_unlike_sites_e": {"Al1": 1.63, "Al2": 1.27, "Al3": 1.05}, "mean_basin_volumes_Å3": {"Rh": 28.5, "Zn": 17.2, "Al": 9.7}}, "ground_state": {"method": "r²SCAN", "program": "our DFT code", "energy_above_hull_meV_per_atom": 63, "magnetic_order": "none"}, "notes_on_the_results": {"notes": ["The remaining notes are on the crystal's structure and ground state.", "The ground state's bands, in r²SCAN, touch or overlap only slightly, and that functional can close a real gap."]}, "run_times": {"this_property": ["Our DFT code, r²SCAN single point with Bader charges (20 atoms, 280 k-points): 33 s on 16 vCPUs (AMD EPYC)."]}}